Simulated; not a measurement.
{"title": "Hydrogen abstraction by a radical, on β-Si₃N₄(0001) with 6.0 NH₂ and 6.0 NH per nm²: first SiH(NMe₂)₃ binds at N–H and loses NMe₂ as HNMe₂; and in this step the radical H takes a hydrogen from the grafted group's central atom", "sort": "hydrogen abstraction by a radical", "process": "Steps of this sort occur in a plasma's half-cycle of atomic layer deposition. These molecules and this surface are one of many combinations that were calculated for comparison, and need not be a working process.", "equation": "N–SiH(NMe₂)₂* + H → N–Si(NMe₂)₂* + H₂", "notation": "A star marks what is bound to the surface. The atoms before a grafted atom count the surface's hydrogens that its ligands have taken, and it may be bonded to more. NMe₂ is dimethylamido.", "surface": "β-Si₃N₄(0001) with 6.0 NH₂ and 6.0 NH per nm², carrying the product of N–H* + SiH(NMe₂)₃ → N–SiH(NMe₂)₂* + HNMe₂. Its Si atom is bonded to one NH of the face's own", "molecules": ["SiH(NMe₂)₃, tris(dimethylamino)silane (3DMAS)", "H, hydrogen atom", "H₂, hydrogen"], "series": [{"series": "on several surfaces: first SiH(NMe₂)₃ binds at X–H and loses NMe₂ as HNMe₂; and in this step the radical H takes a hydrogen from the grafted group's central atom", "what_changes": "the surface", "here": "β-Si₃N₄(0001) with 6.0 NH₂ and 6.0 NH per nm²"}, {"series": "on β-Si₃N₄(0001) with 6.0 NH₂ and 6.0 NH per nm²: first SiH(NMe₂)₃ binds at N–H and loses NMe₂ as HNMe₂; and in this step the radical R takes a hydrogen from the grafted group's central atom", "what_changes": "the radical R", "here": "H"}], "method": {"slab": "The slab was cut from the bulk crystal, with five atomic planes. Its lowest layers are held at the bulk's places, and their cut bonds are capped with H. Its top was annealed with the learned potential PET-MAD-S 1.6, and r²SCAN+rVV10 then chose among several forms. The cell has r²SCAN+rVV10's own lattice constants. The crystal's own narrow channels run straight through the slab, to its held back. For this record DFT relaxed all but the 60 held atoms of the slab's 178 (Si₄₆C₄H₅₇N₇₁), in a periodic cell of 13.16 by 13.16 Å at 120° (1.50 nm²) that is 25 Å high.", "dft": "Plane-wave PAW DFT in our DFT code, with a cutoff of 510 eV (around which the plane waves fade out), the Γ point alone, Gaussian smearing of 0.01 eV and a dipole correction. Each gas is one molecule in a box, at the same cutoff. Structures were converged on r²SCAN+rVV10's own forces, to 0.03 eV/Å unless a doubt says otherwise, by our optimiser, in which a learned potential only chooses the next point. Each energy is then a single point with a search for lower electronic states, magnetic ones included. The values in HSE06-D3(BJ), rev-vdW-DF2, RPBE and ωB97M-V are such single points on r²SCAN+rVV10's structures, and not those methods' own minima or saddles. RPBE has no dispersion term, so can put a state that dispersion binds, as it does a large adsorbed molecule, far too high.", "search": "The radical was set down by rule at the most open site, and the path was sought in DFT from there, with no wider search. Another path, or another reaction altogether, may exist.", "clusters": "A value “on a cluster” is the slab's in ωB97M-V, plus the named method's less ωB97M-V's on H8N3Si, which is cut from each structure around the reacting atoms, with H on its 5 cut bonds. A gas is its own cluster. Those runs are our DFT code's, all-electron and scalar-relativistic, with the functionals in x2c-TZVPPall with added diffuse functions, and with no counterpoise correction. CCSD(T) is on restricted Hartree–Fock orbitals, with a frozen core and frozen natural orbitals, in x2c-TZVPPall, and MP2 adds the step to x2c-QZVPPall with diffuse functions, without extrapolating. Whatever the cluster leaves out, such as most of a molecule's binding by dispersion, stays the hybrid's. As a test of the cut, the change from r²SCAN+rVV10 to ωB97M-V in the reaction energy differs by 0.03 eV between cluster and slab, or 5% of that value.", "zero_point_terms": "They are harmonic, from the vibrations of 7 atoms at and around the reacting bonds, with all the others held. Each is for r²SCAN+rVV10's own states, and needn't suit a method whose value is between others.", "warnings": "The optimiser's points go through the program's interface for dynamics, which can warn of a trajectory's energy whenever the search jumps to an unrelated structure. A real change of electronic state at a given structure shows against its single point, and is then listed as a doubt."}, "known_errors": ["This sort of step hasn't been checked against measurements. Where 17 of our saddles' energies from the gas were set against experiments, mostly for small molecules on silicon and metals, r²SCAN+rVV10 was off by 0.38 eV on average (70% of their mean size), and too low in 16. On the same structures the error was 0.30 eV (55%) in rev-vdW-DF2, 0.28 eV (51%) in RPBE.", "On our structures, mostly of non-metals, VASP's single points repeated 133 of r²SCAN+rVV10's barriers to 0.008 eV on average (1% of their mean size), and 159 reaction energies to 0.012 eV (1%). A finer k-mesh moved such values by under 0.01 eV on average (under 1%), and by 0.17 eV at most.", "Energies are electronic ones, extrapolated to no smearing, with no zero-point, thermal or entropy terms and no spin–orbit coupling. They hold for this slab and coverage, and the slab's size wasn't varied for this case."], "reacting_bonds": {"site_and_mechanism": "from a SiH bonded to three N", "bonds_to_form": ["H179–H160"], "bonds_to_break": ["Si159–H160"]}, "outcome": "No barrier was found along this path. DFT followed it downhill to the reacted state. It starts 0.11 eV below the reactants apart, with the gas's nearest atom 2.0 Å from one of the surface's. The path's largest rise is from the path's end to the products apart.", "values": [{"quantity": "barrier from the path's start to its end", "definition": "No saddle was found, in r²SCAN+rVV10. The other methods didn't test that.", "eV": {"r²SCAN+rVV10": 0.0}}, {"quantity": "largest rise", "definition": "Each method's own largest rise from one state to a later one, between the reactants and the products, among the states that it calculated. In r²SCAN+rVV10 it's from the path's end to the products apart.", "eV": {"r²SCAN+rVV10": 0.05, "CCSD(T) on a cluster": 0.06, "HSE06-D3(BJ)": 0.08, "rev-vdW-DF2": 0.05, "RPBE": 0.0, "ωB97M-V": 0.05}, "agreement": "The slab's 4 methods with dispersion span 0.03 eV.", "zero_point_term_to_add_eV": {"r²SCAN+rVV10": -0.07}}, {"quantity": "reaction energy", "definition": "The energy of the products apart less that of the reactants apart. It's negative where the step releases energy. The surface after was relaxed from this path's end, and may not be in its lowest form.", "eV": {"r²SCAN+rVV10": -0.59, "CCSD(T) on a cluster": -0.4, "HSE06-D3(BJ)": -0.42, "rev-vdW-DF2": -0.73, "RPBE": -0.72, "ωB97M-V": -0.33}, "agreement": "The slab's 4 methods with dispersion agree on the sign, and span 0.40 eV, or 68% of r²SCAN+rVV10's value. RPBE, without dispersion, has the same sign as r²SCAN+rVV10.", "zero_point_term_to_add_eV": {"r²SCAN+rVV10": 0.02}}, {"quantity": "reaction energy to the lowest product found", "definition": "The same equation's energy, to the lowest product of a separate search over sites and conformers, which a learned potential proposed and DFT relaxed. No path to that product was calculated. This case's series take this value. Its route or site, before it relaxed: from a SiH bonded to three N. In it Si159 is bonded to N133, N162 and N171.", "eV": {"r²SCAN+rVV10": -0.64, "HSE06-D3(BJ)": -0.47, "rev-vdW-DF2": -0.77, "RPBE": -0.73, "ωB97M-V": -0.38}, "agreement": "The slab's 4 methods with dispersion agree on the sign, and span 0.39 eV, or 61% of r²SCAN+rVV10's value. RPBE, without dispersion, has the same sign as r²SCAN+rVV10."}, {"quantity": "reaction energy before anything leaves", "definition": "The energy of the path's end less that of the reactants apart.", "eV": {"r²SCAN+rVV10": -0.64, "CCSD(T) on a cluster": -0.46, "HSE06-D3(BJ)": -0.5, "rev-vdW-DF2": -0.78, "RPBE": -0.71, "ωB97M-V": -0.38}, "agreement": "The slab's 4 methods with dispersion agree on the sign, and span 0.40 eV, or 62% of r²SCAN+rVV10's value. RPBE, without dispersion, has the same sign as r²SCAN+rVV10.", "zero_point_term_to_add_eV": {"r²SCAN+rVV10": 0.09}}, {"quantity": "desorption energy of what leaves", "definition": "The energy of the products apart less that of the path's end. It includes the surface's relaxation afterwards, and no barrier to it was searched for.", "eV": {"r²SCAN+rVV10": 0.05, "CCSD(T) on a cluster": 0.06, "HSE06-D3(BJ)": 0.08, "rev-vdW-DF2": 0.05, "RPBE": -0.01, "ωB97M-V": 0.05}, "agreement": "The slab's 4 methods with dispersion agree on the sign, and span 0.03 eV.", "zero_point_term_to_add_eV": {"r²SCAN+rVV10": -0.07}}], "states": {"about": "All of these are r²SCAN+rVV10's, unless a key names another method. An atom's number is its place in the cell, and a bonded neighbour is any atom within about 1.3 times the sum of the covalent radii, which at a saddle can be a mere contact. Energies count from the surface before the step, with any arriving gas far away. Stiff vibrations are the harmonic ones above 1300 cm⁻¹, of the atoms around the reacting bonds alone. Atoms' moments are Hirshfeld's. A slab's gap and edges are those of the whole thin slab at its k-points, surface states and underside included, so they aren't the material's own. Where a molecule has no bound empty level, its LUMO is a state of its box. The dipole is the whole cell's, and is positive where its positive end is on top.", "in_order": [{"state": "the surface before the step", "is": "a minimum", "lengths_Å": {"Si159–H160": 1.49}, "stiff_vibrations_per_cm": [2148, 3326], "bonded_neighbours_Å": {"Si159": "H160 1.49, N133 1.71, N171 1.72, N162 1.72", "H160": "Si159 1.49"}, "bader_charges_e": {"Si159": 3.12, "H160": -0.73}, "gap_eV": {"r²SCAN+rVV10": 3.73, "HSE06-D3(BJ)": 4.22}, "band_edges_from_the_vacuum_eV": {"r²SCAN+rVV10": {"highest_filled": -4.39, "lowest_empty": -0.66}, "HSE06-D3(BJ)": {"highest_filled": -4.98, "lowest_empty": -0.77}}, "dipole_e_Å": 0.64}, {"state": "the arriving gas", "is": "an atom of H", "bonded_neighbours_Å": {"H179": "none"}, "bader_charges_e": {"H179": 0.0}, "moments_muB": {"molecule": 1.0, "H179": 1.0}}, {"state": "the path's start", "is": "no minimum, but the point from which DFT's free relaxation began, as a rule placed it", "energy_eV": -0.11, "lengths_Å": {"H179–H160": 2.01, "Si159–H160": 1.51}}, {"state": "the path's end", "is": "a minimum", "energy_eV": -0.64, "lengths_Å": {"H179–H160": 0.75, "Si159–H160": 3.33}, "stiff_vibrations_per_cm": [3305, 4327], "bonded_neighbours_Å": {"Si159": "N133 1.72, N171 1.73, N162 1.73", "H160": "H179 0.75", "H179": "H160 0.75"}, "bader_charges_e": {"Si159": 2.38, "H160": 0.0, "H179": -0.01}, "moments_muB": {"cell": 1.0, "Si159": 0.56, "N171": 0.11}, "gap_eV": {"r²SCAN+rVV10": 2.11, "HSE06-D3(BJ)": 2.68}, "dipole_e_Å": 0.66}, {"state": "the surface after the step", "is": "a minimum", "stiff_vibrations_per_cm": [3315], "bonded_neighbours_Å": {"Si159": "N133 1.72, N171 1.73, N162 1.73"}, "bader_charges_e": {"Si159": 2.37}, "moments_muB": {"cell": 1.0, "Si159": 0.58, "N171": 0.11}, "gap_eV": {"r²SCAN+rVV10": 2.11, "HSE06-D3(BJ)": 2.68}, "band_edges_from_the_vacuum_eV": {"r²SCAN+rVV10": {"highest_filled": -3.88, "lowest_empty": -1.77}, "HSE06-D3(BJ)": {"highest_filled": -4.29, "lowest_empty": -1.62}}, "dipole_e_Å": 0.67}, {"state": "the leaving gas", "is": "a molecule of H₂", "lengths_Å": {"H179–H160": 0.74}, "stiff_vibrations_per_cm": [4433], "bonded_neighbours_Å": {"H160": "H179 0.74", "H179": "H160 0.74"}, "bader_charges_e": {"H160": 0.0, "H179": 0.0}, "homo_lumo_gap_eV": {"r²SCAN+rVV10": 10.91, "HSE06-D3(BJ)": 11.49}}]}, "structures": {"about": "Positions in Å of the reacting groups and the atoms that hold them, with the vacuum along +z. The slab is periodic in its plane, so two bonded atoms may be printed a cell apart. The minima and saddles are r²SCAN+rVV10's.", "the path's start": "N133 2.00 8.95 14.44; Si159 1.80 9.38 16.08; H160 2.01 10.87 16.21; N162 0.26 9.15 16.81; N171 2.90 8.42 16.99; H179 2.27 12.69 17.03", "the path's end": "N133 2.00 8.94 14.43; Si159 1.78 9.44 16.06; H160 2.23 12.52 17.27; N162 0.22 9.16 16.77; N171 2.89 8.51 17.00; H179 2.34 13.24 17.43"}, "run_times": ["search for the lowest product with the learned potential PET-MAD and D3(BJ), 2 runs (179 to 188 atoms): 591 to 751 s each on 16 vCPUs (AMD EPYC, Intel Xeon).", "first guesses at the step's saddles with the learned potential PET-MAD and D3(BJ) (188 atoms): 874 s on 16 vCPUs (AMD EPYC).", "relaxations with a learned potential, and not DFT (178 atoms): 65 s on one shared H100.", "checks of the proposed structures with the learned potential PET-MAD and D3(BJ) (188 atoms): 111 s on 8 vCPUs (AMD EPYC).", "r²SCAN+rVV10 relaxation in our DFT code, with the learned potential PET-MAD choosing the steps, 11 runs (159 to 178 atoms): 33 to 393 s each on 16 vCPUs (AMD EPYC, Intel Xeon).", "r²SCAN+rVV10 single point in our DFT code, with a search for lower electronic states, 13 runs (159 to 179 atoms): 46 to 346 s each on 16 vCPUs (AMD EPYC, AMD EPYC 9755, Intel Xeon).", "r²SCAN+rVV10 relaxation of a molecule in our DFT code, with the learned potential PET-MAD choosing the steps, 3 runs (1 to 29 atoms): 22 to 38 s each on 8 vCPUs (AMD EPYC, Intel Xeon).", "r²SCAN+rVV10 single point of a molecule in our DFT code, with a search for lower electronic states, 3 runs (1 to 29 atoms): 25 to 42 s each on 8 vCPUs (AMD EPYC).", "r²SCAN+rVV10 search for saddles and their ends in our DFT code, with the learned potential PET-MAD choosing the steps (179 atoms): 2,230 s on 16 vCPUs (Intel Xeon).", "rev-vdW-DF2 single point in our DFT code, with a search for lower electronic states, 2 runs (177 to 178 atoms): 55 to 254 s each on 16 vCPUs (AMD EPYC, Intel Xeon Platinum 8259CL).", "RPBE single point in our DFT code, with a search for lower electronic states, 2 runs (177 to 178 atoms): 34 to 67 s each on 16 vCPUs (AMD EPYC, Intel Xeon 6975P-C).", "HSE06-D3(BJ) single point in our DFT code, with a search for lower electronic states (177 atoms): 333 s on 16 vCPUs (Intel Xeon).", "ωB97M-V single point in our DFT code, with a search for lower electronic states (177 atoms): 1,080 s on 16 vCPUs (Intel Xeon).", "rev-vdW-DF2 single point of a molecule in our DFT code, with a search for lower electronic states, 2 runs (1 to 2 atoms): 9 to 10 s each on 8 vCPUs (AMD EPYC).", "RPBE single point of a molecule in our DFT code, with a search for lower electronic states, 2 runs (1 to 2 atoms): 5 to 7 s each on 8 vCPUs (AMD EPYC).", "HSE06-D3(BJ) single point of a molecule in our DFT code, with a search for lower electronic states, 2 runs (1 to 2 atoms): 8 to 11 s each on 8 vCPUs (AMD EPYC).", "ωB97M-V single point of a molecule in our DFT code, with a search for lower electronic states, 2 runs (1 to 2 atoms): 18 to 50 s each on 8 vCPUs (AMD EPYC).", "HSE06-D3(BJ) single point in our DFT code, with a search for lower electronic states (178 atoms): 20 s on one H100.", "ωB97M-V single point in our DFT code, with a search for lower electronic states (178 atoms): 32 s on one H100.", "rev-vdW-DF2 single points on 2 structures in our DFT code, with a search for lower electronic states (179 atoms): 196 s on 16 vCPUs (Intel Xeon).", "RPBE single points on 2 structures in our DFT code, with a search for lower electronic states (179 atoms): 131 s on 16 vCPUs (Intel Xeon 6975P-C).", "HSE06-D3(BJ) single points on 2 structures in our DFT code, with a search for lower electronic states (179 atoms): 852 s on 16 vCPUs (Intel Xeon).", "ωB97M-V single points on 2 structures in our DFT code, with a search for lower electronic states (179 atoms): 1,457 s on 16 vCPUs (AMD EPYC).", "r²SCAN+rVV10 force constants by finite differences in our DFT code, 3 runs (177 to 179 atoms): 929 to 1,221 s each on 16 vCPUs (Intel Xeon).", "r²SCAN+rVV10 force constants by finite differences in our DFT code, 2 runs (1 to 2 atoms): 24 to 30 s each on 8 vCPUs (AMD EPYC).", "single points of a molecule or a capped cluster in HSE06-D3(BJ), ωB97M-V, r²SCAN+rVV10, in a triple-zeta basis, in our DFT code, 5 runs (1 to 12 atoms): 3 to 21 s each on 8 vCPUs (AMD EPYC, Intel Xeon).", "CCSD(T) of a molecule or a capped cluster in a triple-zeta basis, with MP2 in a quadruple-zeta one, in our DFT code, 5 runs (1 to 12 atoms): 2 to 104 s each on 8 vCPUs (AMD EPYC, Intel Xeon)."]}